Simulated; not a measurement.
{"property": "cleavage", "host": "TiSi", "host_structure": "FeB-type", "plane": "(1 0 1)", "series": ["The cleavage of FeB-type TiSi", "The cleavage of FeB-type crystals on (1 0 1)"], "definition": "The work of separation is the energy to part the crystal at a cut, per unit area, and so is the sum of the two new faces' energies. The rigid one moves the two sides apart with no atom relaxed, and the traction is its slope with the opening. The cut is the one with the lowest relaxed work that was found in the plane's own cell, and the lowest work also counts any wider cell that was searched. Griffith's toughness is the stress intensity at which a sharp mode-I crack on this plane releases the lowest work, by anisotropic elasticity in plane strain. It is given as a range over the directions of the crack's front. It leaves out lattice trapping and plastic flow, so a ductile metal's real toughness is far higher. The z axis is the plane's normal, so a slab's upper face is (1 0 1).", "method": "r²SCAN in VASP 6.6.1 (a patched build), on 32 atoms that are 15.8 Å thick, in a cell of 3.63 × 8.20 Å, with about 12.5 Å of vacuum once they're apart. The learned potential PET-MAD ranked 21 cuts of the plane's own cell, and searched the lowest for other forms, in 160 relaxations from shakes and bursts of heat. It searched 3 doubled cells likewise, for reconstructions and stepped cuts, in 387 more. r²SCAN then relaxed the starts that are listed, and every value and structure here is DFT's. No atom was added or removed, and a reconstruction of a longer period would be missed. Proposed forms in which a layer peels off were left out, since in a metastable crystal they begin another phase. So were clean faces on which the search's heat or hard shakes had put an atom on another element's site, or sunk one metal below another, which takes diffusion. The slab's middle, with 8 of its atoms, was held as in the crystal. The rest was relaxed on 20 k-points, and the energy is on 48 k-points, with Methfessel–Paxton smearing of 0.2 eV and, where its faces differ, a dipole correction. A relaxation had that only if the slab has a gap and its two vacuum levels differ by over 1 eV. The closed cell has the same points in the plane, and its cut was opened by lengthening its third vector, with fewer points along that as it opens, which can move the curve's tail by up to 3% of the work. All values are from plane waves to 600 eV and the PAW datasets Ti_sv_GW and Si. Stresses were corrected for the basis's Pulay stress. Moments, parallel on each face, were tried on any d elements among the atoms that lose bonds. A magnetic state is given if it's over 4 meV lower, so where moments are just setting in, a traction can be too high by a few per cent of the peak. PBEsol, RPBE and r²SCAN+rVV10 repeated the key energies, and the traction at r²SCAN's peak, as single points on its structures, strained to their own lattices, but for r²SCAN+rVV10, which is on r²SCAN's. The other functionals had the starting moments of r²SCAN's magnetic states, and tried no others. Bader's charges are from critic2. Neighbours are listed out to 3.02 Å, or to 1.22 times the nearest one's distance if that is more, and gaps are those on the k-mesh. There is no spin–orbit coupling, zero-point motion or temperature.", "known_errors": "The main method missed its check against published measurements, most of them taken from abstracts or at second hand: Griffith's toughness was off by 64% (1.3 MPa√m) at the median of 12 measured planes of metallic crystals, and too low in 9, as plastic flow adds to the real one, and the order was right in 60% of the pairs whose measurements differ by over 30%. The plane of lowest toughness was one that is seen to cleave most readily in 36 of 47 crystals. In a sample of planes, a finer k-mesh or a thicker slab moved the work by under 1%, but by 3% where a face reconstructs deeply. Single points in a second code, our DFT code, on the same structures gave most works within 2%, and all within about 4%. With dispersion a slab still attracts its images: twice the vacuum raised such functionals' works by up to 0.013 J/m², which is 3% of a layered crystal's. A harder search of the wider cells was then added wherever a wider form competes, except in metallic elements, but such a plane may have a still lower one. The traction is that of the cut of the lowest rigid work, and on the learned potential another cut's peak is over 10% lower in 4% of planes.", "doubts": ["Some of these results are doubtful; see the notes after them."], "rigid_work_of_separation_J_per_m2": {"r2SCAN": 5.17, "PBEsol": 5.6, "RPBE": 4.64, "r2SCAN+rVV10": 5.64}, "relaxed_work_of_separation_J_per_m2": {"r2SCAN": 4.59, "PBEsol": 4.92, "RPBE": 3.97, "r2SCAN+rVV10": 5.06}, "agreement_on_the_lowest_work": "The methods span 1.09 J/m², or 24% of their mean size.", "peak_traction_GPa": {"r2SCAN": 31.8, "PBEsol": 32.8, "RPBE": 28.3, "r2SCAN+rVV10": 32.8}, "agreement_on_the_traction": "The methods span 4.5 GPa, or 14% of their mean size.", "opening_at_the_peak_r2SCAN_ang": 0.6, "Griffith_toughness_r2SCAN_MPa_sqrt_m": [1.09, 1.12], "stiffness_along_the_normal_r2SCAN_GPa": 294, "cut": {"bonds_broken_in_the_cell": "2 Ti–Si of 2.56 Å, 4 Ti–Si of 2.57 Å, 2 Ti–Si of 2.72 Å", "outermost_atoms": "1 Ti on both faces", "gap_between_its_atomic_planes_ang": 0.38, "bonds_broken_per_nm2": 26.9, "rigid_work_per_broken_bond_r2SCAN_eV": 1.2}, "perfect_crystal_r2SCAN": {"space_group": "Pnma (62)", "conventional_cell_to_which_the_indices_refer": {"a_ang": 6.508, "b_ang": 3.632, "c_ang": 4.989}, "atoms": [{"element": "Ti", "neighbours_ang": "1 Si at 2.562, 4 Si at 2.574, 1 Si at 2.715, 1 Si at 2.755", "bader_charge_e": 1.22}, {"element": "Si", "neighbours_ang": "2 Si at 2.389, 1 Ti at 2.562, 4 Ti at 2.574, 1 Ti at 2.715, 1 Ti at 2.755", "bader_charge_e": -1.22}]}, "rigid_opening_r2SCAN": {"columns": ["opening_ang", "energy_J_per_m2", "traction_GPa", "largest_moment_muB"], "rows": ["0 | 0.0 | 0.0 | –", "0.15 | 0.137 | 16.7 | –", "0.3 | 0.466 | 26.1 | –", "0.45 | 0.898 | 30.5 | –", "0.6 | 1.37 | 31.8 | –", "0.8 | 1.998 | 30.4 | –", "1.05 | 2.716 | 26.7 | –", "1.4 | 3.499 | 18.2 | 0.68", "1.9 | 4.182 | 9.7 | 0.99", "2.6 | 4.663 | 4.79 | 1.06", "3.6 | 4.979 | 1.92 | 1.08", "apart | 5.17 | – | 1.08"]}, "starts_on_the_coarser_mesh_r2SCAN": [{"start": "the rigid cut", "cut": {"bonds_broken_in_the_cell": "4 Si–Si of 2.39 Å, 4 Ti–Si of 2.57 Å, 4 Ti–Si of 2.72 Å, 2 Ti–Si of 2.76 Å", "outermost_atoms": "1 Si on both faces", "gap_between_its_atomic_planes_ang": 0.8}, "work_J_per_m2": 5.07}, {"start": "the rigid cut", "cut": {"bonds_broken_in_the_cell": "3 Ti–Si of 2.56 Å, 4 Ti–Si of 2.57 Å, 1 Ti–Si of 2.72 Å, 1 Ti–Si of 2.76 Å", "outermost_atoms": "1 Ti on the upper face and 1 Ti + 1 Si on the lower", "gap_between_its_atomic_planes_ang": 1.02}, "work_J_per_m2": 4.89}, {"start": "the rigid cut", "work_J_per_m2": 4.84}, {"start": "the potential's lowest", "work_J_per_m2": 4.59, "ended": "as the one given"}, {"start": "a shake of the best", "work_J_per_m2": 4.59}], "relaxed_slab_r2SCAN": {"work_function_eV": 4.26, "outermost_atoms_of_either_face": [{"element": "Si", "depth_ang": 0.0, "moved_outwards_ang": 1.55, "moved_sideways_ang": 2.14, "neighbours_ang": "1 Si at 2.315, 2 Ti at 2.593, 2 Ti at 2.653", "bader_charge_e": -0.84}, {"element": "Ti", "depth_ang": 1.02, "moved_outwards_ang": -0.86, "moved_sideways_ang": 1.73, "neighbours_ang": "2 Si at 2.593, 2 Si at 2.716, 2 Ti at 2.809, 1 Ti at 3.109, 1 Si at 3.148", "bader_charge_e": 1.08}, {"element": "Si", "depth_ang": 1.06, "moved_outwards_ang": 0.14, "moved_sideways_ang": 0.28, "neighbours_ang": "2 Si at 2.376, 1 Ti at 2.689, 2 Ti at 2.813, 1 Ti at 2.900", "bader_charge_e": -0.67}, {"element": "Ti", "depth_ang": 1.14, "moved_outwards_ang": 0.03, "moved_sideways_ang": 0.04, "neighbours_ang": "2 Si at 2.653, 2 Si at 2.666, 1 Si at 2.757, 2 Si at 2.813, 1 Ti at 3.109, 2 Ti at 3.169", "bader_charge_e": 1.25}, {"element": "Si", "depth_ang": 2.31, "moved_outwards_ang": 0.03, "moved_sideways_ang": 0.21, "neighbours_ang": "1 Si at 2.315, 2 Ti at 2.544, 1 Ti at 2.616, 2 Ti at 2.666, 1 Ti at 2.685, 2 Ti at 2.716", "bader_charge_e": -1.64}], "structure": {"cell_ang": [[3.632, 0.0, 0.0], [0.0, 8.2, 0.0], [0.0, 0.0, 28.0]], "atoms_ang": ["Ti -0.909 0.633 7.114", "Ti -0.909 -2.473 7.240", "Si -2.725 3.580 7.153", "Si 0.908 -0.913 6.097", "Si -2.725 -0.913 8.412", "Si -0.909 -4.830 8.670", "Ti -2.725 1.634 9.009", "Ti -2.725 -3.261 9.715", "Ti -0.909 -0.628 10.171", "Ti -0.909 -5.548 11.207", "Si -2.725 0.813 11.321", "Si -0.909 -2.824 11.544", "Si -2.725 -4.154 12.399", "Si -0.909 -7.800 12.747", "Ti -2.725 -1.425 12.775", "Ti -2.725 -6.305 13.792", "Ti -0.909 -3.708 14.169", "Ti -0.909 -8.587 15.185", "Si -2.725 -2.212 15.213", "Si -0.909 -5.858 15.561", "Si -2.725 -7.188 16.417", "Si -0.909 -10.825 16.639", "Ti -2.725 -4.464 16.753", "Ti -2.725 -9.384 17.790", "Ti -0.909 -6.751 18.246", "Ti -0.909 -11.646 18.952", "Si -2.725 -5.182 19.290", "Si -0.909 -9.099 19.548", "Si -4.541 -9.099 21.863", "Si -0.909 -13.592 20.808", "Ti -2.725 -7.539 20.721", "Ti -2.725 -10.645 20.847"]}}, "notes_on_the_results": {"doubts": ["r²SCAN gave the host's atoms at the faces moments of up to 1.08 μB, though the crystal isn't a magnet. It tends to overstate metals' magnetism."]}, "run_times": ["r²SCAN relaxation of the crystal, in VASP (8 atoms): 1,008 s on 32 vCPUs (AMD EPYC).", "a search of cuts and their faces on the learned potential PET-MAD (32 atoms): 473 s on 16 vCPUs (AMD EPYC).", "r²SCAN relaxation of a slab, in VASP, 4 runs (32 atoms): 846 to 2,647 s each on 32 vCPUs (AMD EPYC, Intel Xeon).", "r²SCAN trial of moments, in VASP (32 atoms): 2,623 s on 32 vCPUs (Intel Xeon).", "r²SCAN relaxation of a slab, from a shake, in VASP (32 atoms): 1,839 s on 32 vCPUs (AMD EPYC).", "r²SCAN single point of a slab, in VASP, 5 runs (32 atoms): 551 to 2,955 s each on 32 vCPUs (AMD EPYC, Intel Xeon).", "r²SCAN single point of the closed cell, in VASP (32 atoms): 538 s on 32 vCPUs (Intel Xeon).", "r²SCAN single point of a partly opened cut, in VASP, 10 runs (32 atoms): 718 to 3,551 s each on 32 vCPUs (AMD EPYC, Intel Xeon).", "PBEsol relaxation of the crystal, in VASP (8 atoms): 126 s on 32 vCPUs (AMD EPYC).", "PBEsol single point of the closed cell, in VASP (32 atoms): 376 s on 32 vCPUs (Intel Xeon).", "PBEsol single point of a slab, in VASP, 3 runs (32 atoms): 732 to 1,730 s each on 32 vCPUs (AMD EPYC).", "PBEsol single point of a partly opened cut, in VASP (32 atoms): 615 s on 32 vCPUs (AMD EPYC).", "RPBE relaxation of the crystal, in VASP (8 atoms): 177 s on 32 vCPUs (AMD EPYC).", "RPBE single point of the closed cell, in VASP (32 atoms): 562 s on 32 vCPUs (AMD EPYC).", "RPBE single point of a slab, in VASP, 3 runs (32 atoms): 773 to 2,855 s each on 32 vCPUs (AMD EPYC, Intel Xeon).", "RPBE single point of a partly opened cut, in VASP (32 atoms): 507 s on 32 vCPUs (AMD EPYC).", "r²SCAN+rVV10 single point of the closed cell, in VASP (32 atoms): 1,112 s on 32 vCPUs (AMD EPYC).", "r²SCAN+rVV10 single point of a slab, in VASP, 2 runs (32 atoms): 1,269 to 1,840 s each on 32 vCPUs (AMD EPYC).", "r²SCAN+rVV10 single point of a partly opened cut, in VASP (32 atoms): 801 s on 32 vCPUs (AMD EPYC).", "a search of faces in a wider cell on the learned potential PET-MAD, 3 runs (64 atoms): 461 to 689 s each on 16 vCPUs (AMD EPYC).", "r²SCAN phonons and stiffness of the unstrained crystal, in VASP (32 atoms): 6,782 s on 32 vCPUs (AMD EPYC)."]}